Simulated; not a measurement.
{"formula": "HgCd2O3", "space_group": "R-3m", "property": "surface energy and band edges", "of": {"face": "(0 1 -1 2)", "termination": "Cd, with O at 1.22 Å beneath it as cut"}, "method": {"name": "r²SCAN on a slab, with HSE06 for the band edges that are marked so", "program": "dft", "known_error": "In our tests on ten faces, ionisation energies were on average 0.4 eV off in HSE06 and 0.8 in r²SCAN, and up to 1.1 and 1.7 too low (MgO), and seven faces' affinities 0.3 and 0.4 eV off on average, and up to 0.9 and 1.2; the surface energy is untested."}, "notes": ["The cut isn't flat, but goes round some atoms.", "The cut breaks 19.2 Cd–O (2.30 to 2.38 Å) bonds per nm², for the two new faces together.", "The slab is bare and stoichiometric. A learned potential (PET-OMat) chose its cut and starting positions, from which r²SCAN relaxed it, with its middle held. A reconstruction may have been missed.", "The values leave out spin–orbit coupling.", "The remaining notes are on the crystal's structure and ground state.", "The gap of an oxide of Zn, Cd, In or tetravalent Sn in r²SCAN is often half the real one."], "caution": "Some of these results are doubtful; see the notes after them.", "values": {"surface_energy_J_per_m2": 1.1, "ionisation_energy_eV": 4.91, "electron_affinity_eV": 4.48, "ionisation_energy_hse06_eV": 5.4, "electron_affinity_hse06_eV": 4.09, "gap_at_face_eV": 0.43, "tensile_surface_stress_averaged_over_directions_N_per_m": -0.4, "outer_atoms_move_out_from_slab_middle_A": {"Cd": -0.5}}, "structure": {"cell": {"a": 3.42, "c": 26.827}, "sites": [["Hg", "3a", 0, 0, 0], ["Cd", "6c", 0, 0, 0.2161], ["O", "3b", 0, 0, 0.5], ["O", "6c", 0, 0, 0.0736]], "relaxed_in": "r²SCAN", "starting_structure": "a calculated one from the Alexandria database", "slab": {"atoms": 42, "thickness_A": 20.2, "surface_cell": {"a": 3.42, "b": 9.16, "gamma": 90.0}}}, "ground_state": {"method": "r²SCAN", "program": "dft", "energy_above_hull_meV_per_atom": 7, "magnetic_order": "none"}, "notes_on_the_results": {"notes": ["Relaxing moves O atoms by up to 1.2 Å, so the values are of a face that has rearranged, and may no longer end as it was cut.", "The surface stress isn't converged with thickness: a thinner slab gives -0.1 N/m."]}, "run_times": {"this_property": ["The learned potential PET-OMat, first guess at the structure, which DFT may not use (6 atoms): 8 s on 4 vCPUs (AMD EPYC).", "The learned potential PET-OMat, screening and relaxations of candidate slabs, 3 runs (at most 128 atoms): from 79 s (1 face) to 3.1 min (13 faces) on 16 vCPUs (AMD EPYC), summing to 6.2 min.", "r²SCAN relaxation in a fixed cell, 6 runs (cell with vacuum): from 25 s (30 atoms, 21 k-points, 4 steps) to 1.7 min (84 atoms, 12 k-points, 6 steps) on 16 vCPUs, summing to 4.5 min.", "r²SCAN single point, 6 runs: from 15 s (6 atoms, 432 k-points) to 32 s (30 atoms, 27 k-points, cell with vacuum) on 4 vCPUs, summing to 2.3 min.", "r²SCAN single point, 6 runs (cell with vacuum): from 19 s (60 atoms, 6 k-points) to 72 s (84 atoms, 20 k-points) on 16 vCPUs (AMD EPYC), summing to 3.3 min.", "r²SCAN single point with band energies, 3 runs (cell with vacuum): from 39 s (42 atoms, 27 k-points, bands at 23 k-points) to 2.5 min (84 atoms, 20 k-points, bands at 17 k-points) on 16 vCPUs (AMD EPYC), summing to 4.0 min.", "r²SCAN single point with band energies, 2 runs (6 atoms, bands at 1 k-point): 6 s (169 k-points) and 8 s (432 k-points) on 4 vCPUs (AMD EPYC).", "HSE06 single point with band energies, 2 runs (6 atoms, 169 k-points): 15 s (bands at 1 k-point) and 19 s (bands at 3 k-points) on 16 vCPUs (AMD EPYC).", "HSE06 single point, 2 runs (30 atoms, 10 k-points, cell with vacuum): 7.0 to 8.2 min each on 16 vCPUs (AMD EPYC).", "HSE06 single point (60 atoms, 6 k-points, cell with vacuum): 28 min on 32 vCPUs (AMD EPYC).", "Together these used 24 vCPU-hours.", "These runs were for 3 cuts of its faces together."]}}